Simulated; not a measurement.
{"material": "TaGe₂ on AlN(000-1)", "family": "contacts to nitride semiconductors", "design": {"semiconductor": "AlN", "face": "(000-1)", "contact": "TaGe2"}, "name": "TaGe₂ on AlN(000-1)", "semiconductor": "AlN", "semiconductor_face": "(000-1)", "contact": "TaGe2", "contact_structure": "CrSi₂ type", "contact_space_group": "P6_222", "spin": "none, so any magnetic order is left out", "terminating_element": null, "segregated_element": null, "method": "Periodic cells of alternating semiconductor and contact, each with two interfaces and its own orientation of the contact, which takes the strain. The learned potential PET-MAD chose each cell's endings and arrangement. Our DFT code then relaxed all but the semiconductor's middle in r²SCAN (PAW, 480 eV). A barrier joins r²SCAN's Fermi level to the bulk's HSE06 band edges through the electrostatic potential in that middle, with spin–orbit coupling in the valence edge. It is the named face's, and the interface energy is the mean of that face's and the opposite one's. The interface energy is against the bulk semiconductor and the strained contact, whose strain energy is the learned potential's, at the chemical potentials given, which are in the middle of any range that is left free, and against the pure element for any added atoms. That with no reservoir has each cell at the potentials that favour it least, of those that the two crystals allow. A relaxation has settled once its forces are under 0.12 eV/Å and the next step promises under 0.03 eV, or once they are under 0.35 eV/Å and two steps have gained under 0.03 eV.", "check_against_measurements": {"summary": "This method failed its comparison with measurements on such contacts. Against published electron barriers of 13 contacts on GaN and AlN, it was 1.16 eV off (root mean square), though studies of n-type and p-type layers differ by more than that among themselves. Within one study, the difference between two contacts was 1.00 eV off, which is worse than the 0.42 eV of predicting none. AlGaN₂, BN, most compounds and interface energies are unchecked. That comparison came before the search was made to favour stoichiometric faces, and a rerun of most of its cases was still worse than predicting none. The calculated gaps of GaN and AlN are 3.15 and 5.61 eV, against a measured 3.43 (Liu et al., MRS Proceedings) and 6.02 (Physical Review B 82, 075208, 2010). So these values are this method's, and aren't known to be a real contact's.", "properties": {}}, "notes": ["on this polar face the barrier is rough, as the potential's slope in the semiconductor's middle is followed in a straight line to the face", "every interface is clean and at 0 K; the search lets the outer 3 to 4 Å of each crystal mix, which for a reactive metal can take up most or all of the contact, as that may be only 11 Å thick", "the search is short and can miss the lowest arrangement, and the barriers have no image lowering or band bending", "the k-mesh is shifted to leave out the zone's centre, so states at a band's very edge aren't sampled; a negative barrier means that the Fermi level lies in the band, and its size is rough", "VASP supplied the band edges' small steps from the k-mesh to the true extrema, and the spin–orbit shift", "in choosing the cells, any more or less N than a stoichiometric face has was priced at whichever end of the semiconductor's range of chemical potentials favours it least", "the search could add or remove outer atoms, so the element that meets the contact needn't be the one that usually ends this face"], "electron_barrier_eV": 2.29, "hole_barrier_eV": 3.32, "hse06_band_gap_eV": 5.61, "interface_energy_J_per_m2": 2.48, "interface_energy_with_no_reservoir_J_per_m2": 2.54, "values_are": "means over the cells", "cells_without_a_result": 0, "barrier_standard_error_eV": 0.26, "barrier_standard_error_is": "from these cells' scatter", "chemical_potentials_against_the_elements_eV": {"Al": -1.63, "N": -1.63, "Ta": -0.3, "Ge": -0.15}, "cells": [{"contact_face": "(0001)", "contact_strains_percent": [-4.5, -4.5], "area_angstrom2": 58.5, "formula": "Al63Ge45N63Ta25", "electron_barrier_eV": 2.55, "hole_barrier_eV": 3.06, "interface_energy_J_per_m2": 2.43, "rough_electron_barrier_at_the_opposite_face_eV": 2.66, "k_mesh": [4, 4, 1], "largest_force_eV_per_angstrom": 0.096, "relaxation_settled": true, "thickest_mixed_layer_angstrom": 0.0, "contact_atoms": 70, "contact_atoms_over_3.6_angstrom_from_the_semiconductors": 54, "structure_from_the_learned_potential": {"lattice_angstrom": [[-7.765, -2.69, 0.0], [-1.553, -8.069, 0.0], [3.843, 5.047, 41.296]], "species": ["Ge", "Ge", "Ge", "Ge", "Ge", "Ge", "Ta", "Ta", "Ta", "Ta", "Ta", "Ta", "Ge", "Ge", "Ge", "Ge", "Ge", "Ge", "Al", "Al", "Al", "Al", "Al", "Al", "Al", "N", "N", "N", "N", "N", "N", "N", "Al", "Al", "Al", "Al", "Al", "Al", "Al", "N", "N", "N", "N", "N", "N", "N", "Al", "Al", "Al", "Al", "Al", "Al", "Al", "N", "N", "N", "N", "N", "N", "N", "Al", "Al", "Al", "Al", "Al", "Al", "Al", "N", "N", "N", "N", "N", "N", "N", "Al", "Al", "Al", "Al", "Al", "Al", "Al", "N", "N", "N", "N", "N", "N", "N", "Al", "Al", "Al", "Al", "Al", "Al", "Al", "N", "N", "N", "N", "N", "N", "N", "Al", "Al", "Al", "Al", "Al", "Al", "Al", "N", "N", "N", "N", "N", "N", "N", "Al", "Al", "Al", "Al", "Al", "Al", "Al", "N", "N", "N", "N", "N", "N", "N", "Al", "Al", "Al", "Al", "Al", "Al", "Al", "N", "N", "N", "N", "N", "N", "N", "Ge", "Ge", "Ge", "Ta", "Ta", "Ta", "Ta", "Ta", "Ta", "Ta", "Ge", "Ge", "Ge", "Ge", "Ge", "Ge", "Ge", "Ge", "Ge", "Ge", "Ge", "Ge", "Ta", "Ta", "Ta", "Ge", "Ge", "Ge", "Ta", "Ta", "Ta", "Ge", "Ge", "Ge", "Ge", "Ge", "Ge", "Ge", "Ge", "Ge", "Ta", "Ta", "Ta", "Ge", "Ge", "Ge", "Ge", "Ge", "Ge", "Ta", "Ta", "Ta"], "cartesian_positions_angstrom": [[-2.043, -1.846, -15.205], [-2.556, -4.638, -15.197], [-7.21, -3.756, -15.177], [-8.268, -9.04, -15.183], [-5.167, -5.441, -15.164], [-5.643, -8.222, -15.165], [-4.63, -2.795, -15.22], [-7.738, -6.391, -15.15], [-3.077, -7.283, -15.095], [-2.306, -3.227, -13.075], [-6.935, -2.365, -13.026], [-5.409, -6.829, -12.992], [-4.886, -4.107, -12.79], [-4.351, -1.481, -12.816], [-7.991, -7.769, -12.817], [-2.815, -5.873, -12.758], [-7.511, -5.097, -12.702], [-3.304, -8.581, -12.626], [-1.56, -2.703, -10.308], [-4.647, -2.686, -10.296], [-1.593, -8.081, -10.275], [-6.215, -5.397, -10.271], [-4.621, -8.054, -10.254], [-7.771, -8.061, -10.218], [-3.098, -5.39, -10.181], [-7.769, -9.87, -9.714], [-4.666, -4.482, -9.693], [-6.199, -7.185, -9.688], [-7.771, -4.493, -9.681], [-3.107, -1.783, -9.676], [-1.549, -4.483, -9.641], [-3.097, -7.169, -9.607], [-7.766, -9.87, -7.757], [-7.77, -4.486, -7.752], [-3.105, -1.792, -7.748], [-4.666, -4.478, -7.743], [-6.204, -7.177, -7.737], [-1.552, -4.475, -7.724], [-3.102, -7.177, -7.71], [-4.661, -2.688, -7.188], [-6.214, -5.382, -7.188], [-7.76, -8.076, -7.19], [-3.112, -5.373, -7.176], [-7.756, -2.696, -7.174], [-1.555, -2.685, -7.172], [-4.66, -8.073, -7.167], [-7.763, -8.073, -5.266], [-6.213, -5.38, -5.266], [-4.659, -2.689, -5.267], [-4.66, -8.072, -5.257], [-3.108, -5.377, -5.26], [-1.553, -2.687, -5.261], [0.005, -0.003, -5.261], [-1.551, -4.485, -4.692], [-7.764, -4.484, -4.687], [-7.763, -9.863, -4.689], [-6.214, -7.173, -4.69], [-4.661, -4.483, -4.69], [-3.108, -1.796, -4.686], [-3.105, -7.174, -4.692], [-1.553, -4.483, -2.781], [-7.765, -4.483, -2.781], [-7.765, -9.863, -2.781], [-6.212, -7.173, -2.781], [-4.659, -4.483, -2.781], [-3.106, -1.793, -2.781], [-3.106, -7.173, -2.781], [-7.765, -8.069, -2.193], [-6.212, -5.38, -2.193], [-4.659, -2.69, -2.193], [-4.659, -8.069, -2.193], [-3.106, -5.38, -2.193], [-1.553, -2.69, -2.193], [0.0, 0.0, -2.193], [-7.765, -8.069, -0.294], [-6.212, -5.38, -0.294], [-4.659, -2.69, -0.294], [-4.659, -8.069, -0.294], [-3.106, -5.38, -0.294], [-1.553, -2.69, -0.294], [0.0, 0.0, -0.294], [-1.553, -4.483, 0.294], [-7.765, -4.483, 0.294], [-7.765, -9.863, 0.294], [-6.212, -7.173, 0.294], [-4.659, -4.483, 0.294], [-3.106, -1.793, 0.294], [-3.106, -7.173, 0.294], [-1.553, -4.483, 2.193], [-7.765, -4.483, 2.193], [-7.765, -9.863, 2.193], [-6.212, -7.173, 2.193], [-4.659, -4.483, 2.193], [-3.106, -1.793, 2.193], [-3.106, -7.173, 2.193], [-7.765, -8.069, 2.781], [-6.212, -5.38, 2.781], [-4.659, -2.69, 2.781], [-4.659, -8.069, 2.781], [-3.106, -5.38, 2.781], [-1.553, -2.69, 2.781], [0.0, 0.0, 2.781], [-7.765, -8.07, 4.678], [-6.212, -5.38, 4.68], [-4.656, -2.691, 4.673], [-4.657, -8.068, 4.677], [-3.102, -5.377, 4.666], [-1.553, -2.69, 4.667], [-0.001, -0.002, 4.668], [-1.557, -4.478, 5.285], [-7.774, -4.482, 5.284], [-7.769, -9.87, 5.276], [-6.212, -7.176, 5.282], [-4.65, -4.484, 5.278], [-3.101, -1.797, 5.279], [-3.101, -7.166, 5.278], [-4.643, -4.48, 7.161], [-7.778, -9.874, 7.16], [-3.096, -7.165, 7.162], [-3.093, -1.8, 7.164], [-6.213, -7.174, 7.173], [-7.779, -4.479, 7.173], [-1.562, -4.476, 7.171], [-6.208, -5.356, 7.732], [-4.657, -2.683, 7.764], [-7.788, -8.08, 7.748], [-4.634, -8.077, 7.749], [-1.569, -8.071, 7.812], [-3.094, -5.384, 7.828], [-1.553, -2.697, 7.844], [-6.2, -5.349, 9.592], [-4.655, -2.674, 9.632], [-7.79, -8.076, 9.614], [-4.643, -8.084, 9.615], [-0.03, -0.014, 9.705], [-3.078, -5.385, 9.726], [-1.55, -2.683, 9.758], [-6.215, -7.166, 10.004], [-7.787, -9.858, 10.224], [-4.638, -4.474, 10.229], [-3.133, -1.783, 10.306], [-7.73, -4.488, 10.317], [-3.136, -7.176, 10.385], [-1.525, -4.497, 10.402], [-6.211, -7.158, 11.951], [-4.572, -4.173, 12.206], [-7.859, -10.159, 12.203], [-3.473, -1.538, 12.41], [-7.407, -4.72, 12.421], [-3.545, -7.372, 12.453], [-1.114, -4.294, 12.467], [-1.559, -1.787, 14.534], [-4.691, -5.381, 14.636], [-7.746, -8.946, 14.64], [-5.182, -8.029, 14.575], [-7.252, -6.3, 14.58], [-4.167, -2.743, 14.682], [-6.718, -3.517, 14.688], [-2.507, -7.143, 14.766], [-2.165, -4.499, 14.775], [-3.654, -6.318, 16.949], [-5.183, -1.811, 16.935], [-0.543, -2.7, 16.912], [-1.025, -5.329, 16.95], [-4.134, -8.945, 16.912], [-5.705, -4.455, 16.935], [-1.559, -8.067, 17.012], [-3.122, -3.577, 17.01], [-6.222, -7.167, 16.927], [-4.443, -4.021, 19.259], [-7.53, -7.593, 19.245], [-2.894, -8.501, 19.252], [-2.339, -5.821, 19.223], [-5.444, -9.409, 19.235], [-6.998, -4.924, 19.233], [-6.446, -2.246, 19.262], [-1.784, -3.145, 19.253], [-4.913, -6.743, 19.247], [-2.622, -7.171, 21.528], [-4.172, -2.697, 21.531], [-7.284, -6.273, 21.532], [-2.05, -4.47, 21.534], [-5.153, -8.062, 21.537], [-6.709, -3.57, 21.534], [-4.667, -5.374, 21.543], [-7.771, -8.958, 21.544], [-1.56, -1.786, 21.544], [-3.653, -6.301, 23.832], [-5.192, -1.817, 23.838], [-0.528, -2.705, 23.853], [-1.025, -5.346, 23.83], [-4.141, -8.939, 23.844], [-5.705, -4.456, 23.848], [-1.566, -8.066, 23.815], [-3.115, -3.581, 23.823], [-6.221, -7.166, 23.803]]}, "structure_relaxed_in_r2scan": {"lattice_angstrom": [[-7.765, -2.69, 0.0], [-1.553, -8.069, 0.0], [3.67, 5.026, 41.411]], "species": ["Ge", "Ge", "Ge", "Ge", "Ge", "Ge", "Ta", "Ta", "Ta", "Ta", "Ta", "Ta", "Ge", "Ge", "Ge", "Ge", "Ge", "Ge", "Al", "Al", "Al", "Al", "Al", "Al", "Al", "N", "N", "N", "N", "N", "N", "N", "Al", "Al", "Al", "Al", "Al", "Al", "Al", "N", "N", "N", "N", "N", "N", "N", "Al", "Al", "Al", "Al", "Al", "Al", "Al", "N", "N", "N", "N", "N", "N", "N", "Al", "Al", "Al", "Al", "Al", "Al", "Al", "N", "N", "N", "N", "N", "N", "N", "Al", "Al", "Al", "Al", "Al", "Al", "Al", "N", "N", "N", "N", "N", "N", "N", "Al", "Al", "Al", "Al", "Al", "Al", "Al", "N", "N", "N", "N", "N", "N", "N", "Al", "Al", "Al", "Al", "Al", "Al", "Al", "N", "N", "N", "N", "N", "N", "N", "Al", "Al", "Al", "Al", "Al", "Al", "Al", "N", "N", "N", "N", "N", "N", "N", "Al", "Al", "Al", "Al", "Al", "Al", "Al", "N", "N", "N", "N", "N", "N", "N", "Ge", "Ge", "Ge", "Ta", "Ta", "Ta", "Ta", "Ta", "Ta", "Ta", "Ge", "Ge", "Ge", "Ge", "Ge", "Ge", "Ge", "Ge", "Ge", "Ge", "Ge", "Ge", "Ta", "Ta", "Ta", "Ge", "Ge", "Ge", "Ta", "Ta", "Ta", "Ge", "Ge", "Ge", "Ge", "Ge", "Ge", "Ge", "Ge", "Ge", "Ta", "Ta", "Ta", "Ge", "Ge", "Ge", "Ge", "Ge", "Ge", "Ta", "Ta", "Ta"], "cartesian_positions_angstrom": [[-1.853, -1.813, -15.292], [-2.362, -4.623, -15.285], [-7.027, -3.747, -15.236], [-8.092, -9.01, -15.217], [-4.984, -5.386, -15.266], [-5.465, -8.227, -15.242], [-4.445, -2.769, -15.345], [-7.531, -6.381, -15.199], [-2.913, -7.254, -15.048], [-2.098, -3.179, -13.199], [-6.803, -2.345, -13.098], [-5.171, -6.822, -13.141], [-4.662, -4.07, -12.963], [-4.226, -1.465, -12.898], [-7.815, -7.706, -12.758], [-2.629, -5.818, -12.652], [-7.247, -5.093, -12.723], [-3.182, -8.659, -12.502], [-1.551, -2.674, -10.325], [-4.635, -2.684, -10.333], [-1.616, -8.066, -10.295], [-6.232, -5.397, -10.282], [-4.612, -8.038, -10.284], [-7.775, -8.045, -10.243], [-3.086, -5.412, -10.208], [-7.766, -9.869, -9.734], [-4.662, -4.483, -9.718], [-6.202, -7.181, -9.664], [-7.77, -4.478, -9.656], [-3.114, -1.78, -9.678], [-1.555, -4.467, -9.636], [-3.103, -7.167, -9.563], [-7.766, -9.873, -7.791], [-7.768, -4.479, -7.764], [-3.108, -1.787, -7.776], [-4.666, -4.479, -7.785], [-6.204, -7.179, -7.758], [-1.557, -4.47, -7.746], [-3.106, -7.174, -7.707], [-4.661, -2.691, -7.187], [-6.211, -5.382, -7.18], [-7.767, -8.078, -7.186], [-3.116, -5.365, -7.161], [-7.752, -2.689, -7.158], [-1.557, -2.678, -7.164], [-4.664, -8.075, -7.148], [-7.765, -8.073, -5.278], [-6.213, -5.378, -5.276], [-4.661, -2.69, -5.28], [-4.664, -8.074, -5.26], [-3.11, -5.372, -5.266], [-1.554, -2.686, -5.269], [0.008, 0.0, -5.265], [-1.55, -4.483, -4.681], [-7.765, -4.482, -4.678], [-7.761, -9.86, -4.678], [-6.216, -7.17, -4.681], [-4.663, -4.481, -4.68], [-3.109, -1.798, -4.677], [-3.106, -7.172, -4.682], [-1.553, -4.483, -2.781], [-7.765, -4.483, -2.781], [-7.765, -9.863, -2.781], [-6.212, -7.173, -2.781], [-4.659, -4.483, -2.781], [-3.106, -1.793, -2.781], [-3.106, -7.173, -2.781], [-7.765, -8.069, -2.193], [-6.212, -5.38, -2.193], [-4.659, -2.69, -2.193], [-4.659, -8.069, -2.193], [-3.106, -5.38, -2.193], [-1.553, -2.69, -2.193], [0.0, 0.0, -2.193], [-7.765, -8.069, -0.294], [-6.212, -5.38, -0.294], [-4.659, -2.69, -0.294], [-4.659, -8.069, -0.294], [-3.106, -5.38, -0.294], [-1.553, -2.69, -0.294], [0.0, 0.0, -0.294], [-1.553, -4.483, 0.294], [-7.765, -4.483, 0.294], [-7.765, -9.863, 0.294], [-6.212, -7.173, 0.294], [-4.659, -4.483, 0.294], [-3.106, -1.793, 0.294], [-3.106, -7.173, 0.294], [-1.553, -4.483, 2.193], [-7.765, -4.483, 2.193], [-7.765, -9.863, 2.193], [-6.212, -7.173, 2.193], [-4.659, -4.483, 2.193], [-3.106, -1.793, 2.193], [-3.106, -7.173, 2.193], [-7.765, -8.069, 2.781], [-6.212, -5.38, 2.781], [-4.659, -2.69, 2.781], [-4.659, -8.069, 2.781], [-3.106, -5.38, 2.781], [-1.553, -2.69, 2.781], [0.0, 0.0, 2.781], [-7.764, -8.069, 4.688], [-6.212, -5.38, 4.691], [-4.658, -2.69, 4.681], [-4.658, -8.068, 4.687], [-3.104, -5.378, 4.674], [-1.554, -2.689, 4.674], [-0.001, -0.001, 4.676], [-1.558, -4.477, 5.271], [-7.774, -4.481, 5.274], [-7.768, -9.869, 5.27], [-6.211, -7.174, 5.275], [-4.651, -4.482, 5.27], [-3.101, -1.796, 5.27], [-3.1, -7.167, 5.268], [-4.644, -4.478, 7.168], [-7.778, -9.872, 7.17], [-3.096, -7.169, 7.165], [-3.093, -1.798, 7.17], [-6.211, -7.172, 7.188], [-7.779, -4.479, 7.177], [-1.56, -4.475, 7.169], [-6.208, -5.354, 7.714], [-4.656, -2.681, 7.751], [-7.787, -8.076, 7.725], [-4.636, -8.076, 7.73], [-1.566, -8.073, 7.786], [-3.094, -5.385, 7.792], [-1.554, -2.697, 7.813], [-6.197, -5.351, 9.597], [-4.662, -2.678, 9.646], [-7.788, -8.069, 9.612], [-4.651, -8.083, 9.624], [-0.022, -0.012, 9.709], [-3.083, -5.387, 9.71], [-1.554, -2.679, 9.75], [-6.216, -7.162, 9.978], [-7.784, -9.846, 10.19], [-4.639, -4.478, 10.198], [-3.137, -1.777, 10.278], [-7.726, -4.493, 10.279], [-3.134, -7.18, 10.334], [-1.529, -4.492, 10.352], [-6.214, -7.146, 11.95], [-4.353, -4.178, 12.188], [-8.05, -10.124, 12.187], [-3.473, -1.547, 12.407], [-7.412, -4.701, 12.403], [-3.425, -7.411, 12.414], [-1.223, -4.26, 12.434], [-1.554, -1.782, 14.564], [-4.695, -5.408, 14.607], [-7.734, -8.917, 14.621], [-5.168, -8.017, 14.525], [-7.26, -6.304, 14.526], [-4.157, -2.727, 14.662], [-6.714, -3.524, 14.66], [-2.472, -7.168, 14.754], [-2.193, -4.466, 14.764], [-3.639, -6.293, 16.939], [-5.185, -1.811, 16.93], [-0.534, -2.704, 16.902], [-1.026, -5.343, 16.944], [-4.129, -8.93, 16.904], [-5.688, -4.445, 16.924], [-1.55, -8.068, 17.013], [-3.114, -3.564, 17.015], [-6.213, -7.163, 16.883], [-4.434, -4.01, 19.262], [-7.521, -7.584, 19.23], [-2.882, -8.492, 19.256], [-2.329, -5.818, 19.239], [-5.431, -9.407, 19.249], [-6.995, -4.921, 19.236], [-6.441, -2.251, 19.262], [-1.78, -3.144, 19.254], [-4.905, -6.74, 19.232], [-2.62, -7.169, 21.535], [-4.17, -2.693, 21.551], [-7.276, -6.273, 21.533], [-2.045, -4.462, 21.544], [-5.154, -8.053, 21.532], [-6.704, -3.572, 21.541], [-4.664, -5.371, 21.546], [-7.766, -8.957, 21.537], [-1.555, -1.786, 21.556], [-3.665, -6.285, 23.86], [-5.194, -1.793, 23.879], [-0.519, -2.678, 23.91], [-0.998, -5.344, 23.849], [-4.126, -8.942, 23.88], [-5.69, -4.47, 23.914], [-1.555, -8.06, 23.8], [-3.106, -3.571, 23.83], [-6.209, -7.154, 23.791]]}}, {"contact_face": "(0001)", "contact_strains_percent": [-4.5, -4.5], "area_angstrom2": 58.5, "formula": "Al63Ge47N63Ta23", "electron_barrier_eV": 2.03, "hole_barrier_eV": 3.58, "interface_energy_J_per_m2": 2.52, "rough_electron_barrier_at_the_opposite_face_eV": 2.62, "k_mesh": [4, 4, 1], "largest_force_eV_per_angstrom": 0.099, "relaxation_settled": true, "thickest_mixed_layer_angstrom": 0.0, "contact_atoms": 70, "contact_atoms_over_3.6_angstrom_from_the_semiconductors": 54, "structure_from_the_learned_potential": {"lattice_angstrom": [[6.212, 5.38, 0.0], [-7.765, 2.69, 0.0], [-1.178, 2.815, 41.277]], "species": ["Ge", "Ge", "Ge", "Ge", "Ge", "Ge", "Ta", "Ta", "Ta", "Ta", "Ta", "Ta", "Ge", "Ge", "Ge", "Ge", "Ge", "Ge", "Al", "Al", "Al", "Al", "Al", "Al", "Al", "N", "N", "N", "N", "N", "N", "N", "Al", "Al", "Al", "Al", "Al", "Al", "Al", "N", "N", "N", "N", "N", "N", "N", "Al", "Al", "Al", "Al", "Al", "Al", "Al", "N", "N", "N", "N", "N", "N", "N", "Al", "Al", "Al", "Al", "Al", "Al", "Al", "N", "N", "N", "N", "N", "N", "N", "Al", "Al", "Al", "Al", "Al", "Al", "Al", "N", "N", "N", "N", "N", "N", "N", "Al", "Al", "Al", "Al", "Al", "Al", "Al", "N", "N", "N", "N", "N", "N", "N", "Al", "Al", "Al", "Al", "Al", "Al", "Al", "N", "N", "N", "N", "N", "N", "N", "Al", "Al", "Al", "Al", "Al", "Al", "Al", "N", "N", "N", "N", "N", "N", "N", "Al", "Al", "Al", "Al", "Al", "Al", "Al", "N", "N", "N", "N", "N", "N", "N", "Ge", "Ge", "Ge", "Ge", "Ge", "Ta", "Ta", "Ta", "Ta", "Ge", "Ta", "Ge", "Ge", "Ge", "Ge", "Ge", "Ge", "Ge", "Ge", "Ta", "Ta", "Ta", "Ge", "Ge", "Ge", "Ge", "Ge", "Ge", "Ta", "Ta", "Ta", "Ge", "Ge", "Ge", "Ge", "Ge", "Ge", "Ge", "Ge", "Ge", "Ta", "Ta", "Ta", "Ge", "Ge", "Ge", "Ta", "Ta", "Ta", "Ge", "Ge", "Ge"], "cartesian_positions_angstrom": [[-1.189, 3.548, -15.203], [-0.607, 0.765, -15.206], [-5.84, 2.639, -15.174], [0.935, 5.252, -15.178], [3.463, 4.414, -15.182], [-3.722, 4.341, -15.166], [1.425, 2.604, -15.225], [-3.23, 1.692, -15.149], [-1.675, 6.181, -15.095], [-0.894, 2.165, -13.081], [0.652, 6.637, -13.009], [-4.035, 5.723, -13.009], [-6.079, 3.98, -12.806], [1.148, 3.925, -12.817], [3.254, 5.706, -12.817], [5.815, 4.888, -12.763], [-3.474, 2.989, -12.715], [-1.45, 4.871, -12.626], [-1.546, 2.681, -10.309], [1.54, 2.695, -10.308], [-0.039, 5.396, -10.262], [-3.064, 5.366, -10.27], [-4.655, 2.672, -10.259], [3.112, 5.394, -10.219], [-1.561, 8.058, -10.193], [3.111, 3.581, -9.727], [-6.206, 3.591, -9.701], [0.002, 3.599, -9.68], [-3.098, 3.576, -9.677], [1.539, 6.264, -9.684], [-1.554, 0.897, -9.644], [-1.562, 6.281, -9.609], [-0.002, 3.59, -7.75], [3.106, 3.578, -7.76], [-6.207, 3.592, -7.747], [-3.1, 3.583, -7.749], [1.543, 6.271, -7.737], [-1.553, 0.906, -7.727], [-1.556, 6.273, -7.711], [1.554, 2.692, -7.19], [-4.659, 2.688, -7.188], [3.103, 5.372, -7.191], [0.006, 0.007, -7.176], [-1.551, 2.695, -7.171], [-3.115, 5.375, -7.175], [0.001, 5.376, -7.165], [-4.658, 2.69, -5.266], [-3.11, 5.377, -5.261], [-1.551, 2.693, -5.26], [0.002, 5.377, -5.256], [0.003, 0.004, -5.26], [1.554, 2.691, -5.268], [3.105, 5.376, -5.265], [-6.21, 3.588, -4.69], [3.104, 3.586, -4.688], [-3.107, 3.584, -4.687], [-1.555, 6.276, -4.691], [-1.555, 0.896, -4.692], [0.002, 3.584, -4.685], [1.554, 6.276, -4.69], [-6.212, 3.586, -2.781], [3.106, 3.586, -2.781], [-3.106, 3.586, -2.781], [-1.553, 6.276, -2.781], [-1.553, 0.897, -2.781], [0.0, 3.586, -2.781], [1.553, 6.276, -2.781], [-4.659, 2.69, -2.193], [-3.106, 5.38, -2.193], [-1.553, 2.69, -2.193], [0.0, 5.38, -2.193], [0.0, 0.0, -2.193], [1.553, 2.69, -2.193], [3.106, 5.38, -2.193], [-4.659, 2.69, -0.294], [-3.106, 5.38, -0.294], [-1.553, 2.69, -0.294], [0.0, 5.38, -0.294], [0.0, 0.0, -0.294], [1.553, 2.69, -0.294], [3.106, 5.38, -0.294], [-6.212, 3.586, 0.294], [3.106, 3.586, 0.294], [-3.106, 3.586, 0.294], [-1.553, 6.276, 0.294], [-1.553, 0.897, 0.294], [0.0, 3.586, 0.294], [1.553, 6.276, 0.294], [-6.212, 3.586, 2.193], [3.106, 3.586, 2.193], [-3.106, 3.586, 2.193], [-1.553, 6.276, 2.193], [-1.553, 0.897, 2.193], [0.0, 3.586, 2.193], [1.553, 6.276, 2.193], [-4.659, 2.69, 2.781], [-3.106, 5.38, 2.781], [-1.553, 2.69, 2.781], [0.0, 5.38, 2.781], [0.0, 0.0, 2.781], [1.553, 2.69, 2.781], [3.106, 5.38, 2.781], [-4.658, 2.691, 4.674], [-3.105, 5.379, 4.674], [-1.551, 2.69, 4.672], [0.001, 5.378, 4.67], [0.001, -0.001, 4.674], [1.553, 2.691, 4.668], [3.105, 5.38, 4.672], [-6.213, 3.592, 5.281], [3.102, 3.586, 5.282], [-3.102, 3.585, 5.281], [-1.549, 6.272, 5.283], [-1.553, 0.897, 5.28], [0.002, 3.586, 5.289], [1.549, 6.274, 5.281], [-1.552, 0.898, 7.164], [1.546, 6.273, 7.163], [-6.214, 3.595, 7.163], [-3.102, 3.586, 7.165], [3.097, 3.588, 7.164], [-1.547, 6.27, 7.167], [0.006, 3.586, 7.175], [-4.664, 2.69, 7.761], [-1.55, 8.066, 7.768], [-3.113, 5.386, 7.763], [3.102, 5.382, 7.775], [-1.541, 2.692, 7.794], [0.006, 5.369, 7.819], [1.55, 2.693, 7.825], [-4.661, 2.706, 9.626], [6.196, 5.369, 9.636], [-3.121, 5.38, 9.633], [3.11, 5.397, 9.648], [-1.542, 2.677, 9.676], [0.014, 5.358, 9.711], [1.551, 2.696, 9.719], [-3.111, 3.609, 10.193], [-1.561, 6.243, 10.231], [-6.22, 3.574, 10.249], [1.567, 6.297, 10.265], [-1.552, 0.877, 10.255], [3.099, 3.608, 10.284], [0.007, 3.577, 10.411], [-1.667, 6.444, 12.19], [-2.929, 3.345, 12.17], [1.737, 6.702, 12.209], [-6.446, 3.275, 12.198], [3.444, 3.93, 12.209], [-1.47, 0.898, 12.404], [-0.316, 3.276, 12.466], [-2.046, 4.955, 14.514], [2.579, 5.867, 14.644], [3.096, 3.045, 14.508], [1.012, 1.384, 14.7], [-1.601, 2.287, 14.64], [-4.203, 3.178, 14.626], [-0.006, 6.77, 14.68], [5.166, 4.92, 14.686], [0.612, 4.135, 14.66], [-0.789, 4.496, 16.872], [-5.426, 3.596, 16.947], [3.873, 5.361, 16.913], [-1.317, 7.215, 16.994], [1.808, 3.612, 16.942], [-2.852, 2.723, 16.955], [1.279, 6.354, 16.931], [-3.369, 5.427, 16.88], [-0.286, 1.867, 16.93], [-2.377, 6.301, 19.23], [0.737, 2.728, 19.218], [-3.917, 1.827, 19.229], [0.247, 5.41, 19.209], [-4.408, 4.514, 19.23], [-1.305, 0.926, 19.209], [2.867, 4.503, 19.228], [-1.788, 3.618, 19.226], [-6.447, 2.722, 19.238], [0.488, 4.047, 21.508], [-4.169, 3.153, 21.514], [5.145, 4.945, 21.506], [0.015, 6.772, 21.508], [3.121, 3.193, 21.517], [-1.536, 2.289, 21.51], [2.581, 5.86, 21.519], [-2.08, 4.964, 21.524], [1.027, 1.38, 21.519], [-0.788, 4.478, 23.799], [-5.439, 3.592, 23.819], [3.881, 5.388, 23.837], [-1.302, 7.206, 23.787], [1.803, 3.618, 23.797], [-2.855, 2.717, 23.792], [1.291, 6.339, 23.798], [-3.375, 5.438, 23.824], [-0.273, 1.843, 23.833]]}, "structure_relaxed_in_r2scan": {"lattice_angstrom": [[6.212, 5.38, 0.0], [-7.765, 2.69, 0.0], [-1.156, 2.82, 41.362]], "species": ["Ge", "Ge", "Ge", "Ge", "Ge", "Ge", "Ta", "Ta", "Ta", "Ta", "Ta", "Ta", "Ge", "Ge", "Ge", "Ge", "Ge", "Ge", "Al", "Al", "Al", "Al", "Al", "Al", "Al", "N", "N", "N", "N", "N", "N", "N", "Al", "Al", "Al", "Al", "Al", "Al", "Al", "N", "N", "N", "N", "N", "N", "N", "Al", "Al", "Al", "Al", "Al", "Al", "Al", "N", "N", "N", "N", "N", "N", "N", "Al", "Al", "Al", "Al", "Al", "Al", "Al", "N", "N", "N", "N", "N", "N", "N", "Al", "Al", "Al", "Al", "Al", "Al", "Al", "N", "N", "N", "N", "N", "N", "N", "Al", "Al", "Al", "Al", "Al", "Al", "Al", "N", "N", "N", "N", "N", "N", "N", "Al", "Al", "Al", "Al", "Al", "Al", "Al", "N", "N", "N", "N", "N", "N", "N", "Al", "Al", "Al", "Al", "Al", "Al", "Al", "N", "N", "N", "N", "N", "N", "N", "Al", "Al", "Al", "Al", "Al", "Al", "Al", "N", "N", "N", "N", "N", "N", "N", "Ge", "Ge", "Ge", "Ge", "Ge", "Ta", "Ta", "Ta", "Ta", "Ge", "Ta", "Ge", "Ge", "Ge", "Ge", "Ge", "Ge", "Ge", "Ge", "Ta", "Ta", "Ta", "Ge", "Ge", "Ge", "Ge", "Ge", "Ge", "Ta", "Ta", "Ta", "Ge", "Ge", "Ge", "Ge", "Ge", "Ge", "Ge", "Ge", "Ge", "Ta", "Ta", "Ta", "Ge", "Ge", "Ge", "Ta", "Ta", "Ta", "Ge", "Ge", "Ge"], "cartesian_positions_angstrom": [[-1.231, 3.541, -15.284], [-0.646, 0.75, -15.256], [-5.888, 2.637, -15.224], [0.906, 5.238, -15.221], [3.429, 4.411, -15.212], [-3.753, 4.325, -15.225], [1.381, 2.594, -15.297], [-3.27, 1.683, -15.181], [-1.703, 6.17, -15.061], [-0.954, 2.195, -13.17], [0.604, 6.623, -13.077], [-4.049, 5.687, -13.09], [-6.142, 4.02, -12.873], [1.128, 3.891, -12.857], [3.226, 5.729, -12.782], [5.799, 4.876, -12.69], [-3.57, 2.933, -12.703], [-1.435, 4.852, -12.532], [-1.543, 2.706, -10.339], [1.538, 2.693, -10.35], [-0.05, 5.398, -10.267], [-3.048, 5.37, -10.294], [-4.641, 2.673, -10.278], [3.108, 5.411, -10.247], [-1.56, 8.027, -10.221], [3.113, 3.588, -9.738], [-6.206, 3.585, -9.71], [0.015, 3.596, -9.67], [-3.099, 3.583, -9.657], [1.536, 6.268, -9.663], [-1.543, 0.906, -9.66], [-1.559, 6.275, -9.565], [0.006, 3.589, -7.775], [3.111, 3.581, -7.795], [-6.206, 3.59, -7.782], [-3.098, 3.586, -7.765], [1.544, 6.273, -7.754], [-1.545, 0.906, -7.76], [-1.554, 6.274, -7.708], [1.562, 2.69, -7.188], [-4.658, 2.69, -7.179], [3.109, 5.375, -7.189], [0.009, 0.014, -7.162], [-1.546, 2.695, -7.167], [-3.119, 5.377, -7.161], [0.005, 5.373, -7.15], [-4.658, 2.691, -5.276], [-3.113, 5.379, -5.267], [-1.55, 2.692, -5.271], [0.004, 5.375, -5.261], [0.004, 0.007, -5.267], [1.557, 2.69, -5.282], [3.108, 5.377, -5.279], [-6.207, 3.59, -4.679], [3.104, 3.589, -4.678], [-3.105, 3.586, -4.678], [-1.553, 6.277, -4.681], [-1.554, 0.897, -4.681], [0.004, 3.582, -4.676], [1.558, 6.277, -4.681], [-6.212, 3.586, -2.781], [3.106, 3.586, -2.781], [-3.106, 3.586, -2.781], [-1.553, 6.276, -2.781], [-1.553, 0.897, -2.781], [0.0, 3.586, -2.781], [1.553, 6.276, -2.781], [-4.659, 2.69, -2.193], [-3.106, 5.38, -2.193], [-1.553, 2.69, -2.193], [0.0, 5.38, -2.193], [0.0, 0.0, -2.193], [1.553, 2.69, -2.193], [3.106, 5.38, -2.193], [-4.659, 2.69, -0.294], [-3.106, 5.38, -0.294], [-1.553, 2.69, -0.294], [0.0, 5.38, -0.294], [0.0, 0.0, -0.294], [1.553, 2.69, -0.294], [3.106, 5.38, -0.294], [-6.212, 3.586, 0.294], [3.106, 3.586, 0.294], [-3.106, 3.586, 0.294], [-1.553, 6.276, 0.294], [-1.553, 0.897, 0.294], [0.0, 3.586, 0.294], [1.553, 6.276, 0.294], [-6.212, 3.586, 2.193], [3.106, 3.586, 2.193], [-3.106, 3.586, 2.193], [-1.553, 6.276, 2.193], [-1.553, 0.897, 2.193], [0.0, 3.586, 2.193], [1.553, 6.276, 2.193], [-4.659, 2.69, 2.781], [-3.106, 5.38, 2.781], [-1.553, 2.69, 2.781], [0.0, 5.38, 2.781], [0.0, 0.0, 2.781], [1.553, 2.69, 2.781], [3.106, 5.38, 2.781], [-4.657, 2.691, 4.682], [-3.104, 5.378, 4.682], [-1.55, 2.69, 4.68], [0.002, 5.378, 4.676], [0.002, -0.001, 4.68], [1.553, 2.691, 4.674], [3.106, 5.38, 4.679], [-6.211, 3.592, 5.27], [3.103, 3.586, 5.268], [-3.101, 3.584, 5.273], [-1.546, 6.273, 5.272], [-1.552, 0.896, 5.27], [0.005, 3.587, 5.277], [1.551, 6.275, 5.272], [-1.549, 0.897, 7.168], [1.548, 6.273, 7.17], [-6.212, 3.594, 7.165], [-3.096, 3.585, 7.174], [3.1, 3.589, 7.164], [-1.54, 6.27, 7.172], [0.008, 3.586, 7.177], [-4.662, 2.692, 7.742], [-1.547, 8.065, 7.746], [-3.108, 5.39, 7.736], [3.103, 5.38, 7.75], [-1.536, 2.689, 7.768], [0.009, 5.368, 7.8], [1.555, 2.691, 7.795], [-4.654, 2.706, 9.629], [6.199, 5.372, 9.637], [-3.106, 5.386, 9.621], [3.106, 5.392, 9.646], [-1.532, 2.677, 9.68], [0.022, 5.364, 9.722], [1.554, 2.689, 9.71], [-3.098, 3.614, 10.133], [-1.552, 6.254, 10.202], [-6.216, 3.572, 10.227], [1.575, 6.302, 10.239], [-1.558, 0.873, 10.215], [3.106, 3.597, 10.241], [0.019, 3.575, 10.371], [-1.657, 6.49, 12.184], [-2.888, 3.379, 12.121], [1.809, 6.739, 12.206], [-6.466, 3.315, 12.189], [3.465, 3.885, 12.204], [-1.499, 0.898, 12.385], [-0.275, 3.221, 12.446], [-2.042, 4.93, 14.384], [2.557, 5.88, 14.638], [3.108, 3.034, 14.524], [1.018, 1.4, 14.687], [-1.616, 2.282, 14.61], [-4.189, 3.178, 14.623], [-0.027, 6.774, 14.686], [5.155, 4.936, 14.645], [0.612, 4.148, 14.605], [-0.801, 4.494, 16.835], [-5.429, 3.596, 16.939], [3.855, 5.36, 16.897], [-1.332, 7.221, 16.982], [1.811, 3.601, 16.913], [-2.862, 2.708, 16.95], [1.253, 6.363, 16.931], [-3.366, 5.426, 16.886], [-0.29, 1.874, 16.91], [-2.388, 6.3, 19.231], [0.722, 2.724, 19.213], [-3.938, 1.822, 19.228], [0.224, 5.401, 19.214], [-4.418, 4.51, 19.243], [-1.324, 0.924, 19.19], [2.853, 4.498, 19.216], [-1.803, 3.616, 19.225], [-6.461, 2.723, 19.236], [0.466, 4.05, 21.525], [-4.19, 3.158, 21.532], [5.122, 4.954, 21.524], [0.002, 6.764, 21.521], [3.11, 3.183, 21.535], [-1.549, 2.276, 21.523], [2.564, 5.848, 21.517], [-2.093, 4.961, 21.532], [1.013, 1.378, 21.528], [-0.812, 4.473, 23.826], [-5.467, 3.594, 23.85], [3.857, 5.402, 23.875], [-1.314, 7.199, 23.78], [1.786, 3.619, 23.794], [-2.876, 2.718, 23.788], [1.288, 6.338, 23.822], [-3.387, 5.43, 23.85], [-0.284, 1.831, 23.877]]}}], "notes_on_the_results": {"notes": ["the search could add or remove atoms at the chemical potentials given, as if from a reservoir, and the interface energy includes what that gained; had the two crystals been their only source, with pure elements left over, the same cells would give 2.54 J/m², or less if those elements reacted in turn"]}, "run_times": ["structure search with the learned potential PET-MAD, 3 runs (196 to 255 atoms): 748 to 1,645 s each on 16 vCPUs (AMD EPYC, Intel Xeon).", "r²SCAN relaxation in our DFT code, 2 runs (196 atoms): 339 to 515 s each on 16 vCPUs (Intel Xeon).", "r²SCAN single point in our DFT code (196 atoms): 1,593 s on 16 vCPUs (Intel Xeon).", "r²SCAN single point in our DFT code (196 atoms): 275 s on 16 vCPUs (Intel Xeon)."]}